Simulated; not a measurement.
{"formula": "Y2O3", "space_group": "C2/m", "property": "self-trapping of a carrier as a small polaron", "of": {"carrier": "electron"}, "method": {"name": "r²SCAN supercell at one k-point, searched from several distortions in PBEsol, with the carrier's self-interaction avoided by taking its energy from an orbital of the distorted, neutral cell and its forces from a run with a twentieth of it, and corrected for the cell's size", "program": "VASP 6.6.1, with our DFT code for the permittivities, and pydefect 0.10.1 for the correction", "known_error": "In 34 cases in oxides and halides, of which only three were free holes, it agreed with measurement on whether a carrier traps itself."}, "notes": ["The remaining notes are on the crystal's structure and ground state.", "A real form can lie above another if it is made at high pressure or temperature. DFT can also misrank two forms, as r²SCAN puts rutile above anatase, and hcp Co above bcc.", "The gap in r²SCAN is typically 20 to 30% too narrow, by our tests."], "caution": "Some of these results are doubtful; see the notes after them.", "structure": {"cell": {"a": 13.947, "b": 3.489, "c": 8.613, "beta": 100.2}, "sites": [["Y", "4i", 0.1353, 0, 0.4875], ["Y", "4i", 0.1906, 0, 0.137], ["Y", "4i", 0.4671, 0, 0.1866], ["O", "2a", 0, 0, 0], ["O", "4i", 0.0291, 0, 0.6569], ["O", "4i", 0.2934, 0, 0.3767], ["O", "4i", 0.3254, 0, 0.0302], ["O", "4i", 0.3724, 0, 0.7177]], "relaxed_in": "r²SCAN", "starting_structure": "a calculated one from the Materials Project"}, "values": {"trapping_energy_eV": null}, "ground_state": {"method": "r²SCAN", "program": "our DFT code", "energy_above_hull_meV_per_atom": 34, "magnetic_order": "none"}, "notes_on_the_results": {"notes": ["The supercell has 75 atoms, and its images lie 10.2 Å apart. In that cell, at one mean-value k-point, away from Γ, VASP relaxed four starting distortions with PBEsol, and then with r²SCAN the lowest that stayed localised. In r²SCAN, at that k-point, the undistorted cell's lowest empty orbital is 84% on Y and 16% on O, counting only what lies within spheres about the atoms, which would miss much of it if it is s-like. The electron's level is the energy of the lowest empty orbital of the distorted, neutral cell.", "The numbers below aren't settled, and the electron may not be trapped at all, since it is spread over many atoms, and bound only by the correction for the cell's size.", "The electron traps itself, and gains 0.31 eV over a free one at the conduction-band bottom. Its level lies 1.58 eV below that edge, and the distortion costs 1.27 eV of that. But little of this electron lies on any one atom. Beside defects, such electrons came out up to 1 eV deeper than in HSE06, so it may really be free. In this small cell the electron is on the verge of spreading out, so these numbers are for the lowest-energy structure in which it stayed localised. The true polaron may be a little wider, with a slightly different energy, and its level's depth is less certain than usual.", "13% of its orbital is on one Y, with 50% in all on five more Y, up to 5.0 Å away. The first Y's 7 bonds to O, of 2.23 to 2.55 Å, change by between −0.03 and +0.08 Å.", "These energies already include pydefect's correction for the cell's small size, mostly for the ions' polarisation beyond it. It lowers the electron's energy by 0.40 eV and deepens its level by 0.79 eV, but those parts depend on the supercell, and only the totals belong to the crystal. The correction uses a high-frequency permittivity of 3.9 to 4.1 by axis, and a static permittivity of 17 to 26 by axis.", "Hopping barrier: not settled, since at a hop's midpoint the carrier spreads too far for this cell to show whether it is still bound.", "The remaining notes are on the crystal's structure and ground state.", "The crystal lies 34 meV per atom above another structure of this formula, a measured one (COD 1513300) in space group Ia-3."]}, "run_times": {"this_property": ["Our DFT code, r²SCAN single point (15 atoms, 60 k-points): 8 s on 4 vCPUs (AMD EPYC).", "Our DFT code, r²SCAN DFPT Γ-point phonons, permittivity and Born charges with their ground state (15 atoms, 60 k-points, further k-points of its own for the field's response): 31 s on 16 vCPUs (Intel Xeon).", "pydefect, finite-size charge corrections, 9 runs: 2 to 4 s each on 4 vCPUs (Intel Xeon), summing to 27 s."]}}